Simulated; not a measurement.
{"formula": "BeTe", "space_group": "F-43m", "property": "a first look at the mean thermal expansion and, from orthorhombic up, each axis's", "method": {"name": "quasi-harmonic phonons in a learned potential, starting from the crystal as relaxed in r²SCAN", "program": "the learned potential PET-OMat", "settings": {"potential": "PET-OMat"}, "run_in": "PET-OMat", "by_quantity": ["bulk modulus: PET-OMat, Reuss's bound at 300 K, on a structure that the potential relaxed and DFT didn't", "Grüneisen parameter, linear thermal expansion: PET-OMat, quasi-harmonic to first order, on a structure that the potential relaxed and DFT didn't, at 300 K", "heat capacity: PET-OMat, quasi-harmonic to first order, at constant pressure, on a structure that the potential relaxed and DFT didn't, at 300 K", "mean linear thermal expansion: PET-OMat, quasi-harmonic to first order, on a structure that the potential relaxed and DFT didn't"], "in_general": "The potential, not DFT, relaxes the crystal, whose phonons are calculated with it pulled and pushed. Grüneisen's relation gives the expansion, at the volume of 0 K. A potential's phonons can change erratically with strain. Which axis expands most is often wrong. The potential gives the forces and stresses. Our own scripts relax the crystal and take its compliance and force constants by finite differences, phonopy interpolates those, and the scripts sum over the modes.", "caveats": ["This first-order formula was chosen here over the full quasi-harmonic one because it matched measured expansions better, and this crystal may have been among those compared."]}, "notes": ["Thermal expansion, quasi-harmonic to first order, in the learned potential PET-OMat, which learned PBE. The potential itself relaxed the crystal, to 22.72 Å³ per atom, and every value here is for that structure, which DFT didn't relax. The phonons are on a dense mesh, with the crystal pulled and pushed a little. It leaves out electrons, spins, defects, melting and other changes of phase, and any anharmonicity beyond the modes' shift with strain."], "structure": {"cell": {"a": 5.658}, "sites": [["Be", "4a", 0, 0, 0], ["Te", "4c", 0.25, 0.25, 0.25]], "relaxed_in": "r²SCAN", "starting_structure": "a calculated one from the Materials Project"}, "values": {"mean_linear_thermal_expansion_at_300_K_by_a_learned_potential_in_10⁻⁶/K": 7.5, "mean_linear_thermal_expansion_from_300_to_1000_K_by_a_learned_potential_in_10⁻⁶/K": 9.2, "mean_Grüneisen_parameter_at_300_K_by_a_learned_potential": 0.8, "thermal_pressure_coefficient_at_300_K_by_a_learned_potential_in_MPa/K": 1.2, "Reuss_bulk_modulus_at_300_K_by_a_learned_potential_in_GPa": "53.1 (and 55.3 at 0 K without vibrations)", "heat_capacity_at_constant_pressure_at_300_K_by_a_learned_potential_in_J/(K·mol_of_atoms)": 20.9, "thermal_expansion_along_a_at_300_K_by_a_learned_potential_in_10⁻⁶/K": 7.5, "thermal_expansion_along_b_at_300_K_by_a_learned_potential_in_10⁻⁶/K": 7.5, "thermal_expansion_along_c_at_300_K_by_a_learned_potential_in_10⁻⁶/K": 7.5}, "notes_on_the_results": {"notes": ["At 300 K the mean linear coefficient is 7.5 × 10⁻⁶/K. The mean coefficient is 1.9 at 100 K, 5.4 at 200 K, 8.4 at 400 K, 9.0 at 500 K, 9.5 at 700 K, 9.7 at 1000 K and 9.9 at 1300 K, and averages 9.2 from 300 to 1000 K. The modes and the stiffness are kept as at 0 K, so a real crystal's coefficient usually rises further when hot.", "At 300 K the coefficient is the mean Grüneisen parameter, 0.80, times the heat capacity, 1.50 J/(K cm³), over three times the bulk modulus, 53.8 GPa by Reuss's bound, all at the volume that zero-point motion gives at 0 K. The first two multiply to the thermal pressure coefficient, by which the pressure rises at fixed volume: 1.20 MPa/K.", "The lower half of the modes, at 104 cm⁻¹ on average and with 96% of their kinetic energy on Te, have a Grüneisen parameter of 0.33, and add 1.8 × 10⁻⁶/K to the mean coefficient. For the upper half (451 cm⁻¹, 96% on Be) those are 1.47 and 5.6.", "Zero-point motion changes the static crystal's volume by +0.83%, and warming to 300 K by a further +0.33%. That takes the bulk modulus from the static crystal's 55.3 GPa to 53.1. The heat capacity at 300 K is 20.8 J/(K·mol of atoms) at constant volume, and 20.9 at constant pressure."]}, "run_times": {"this_calculation": ["The learned potential PET-OMat, relaxation (2 atoms): 14 s on 4 vCPUs (AMD EPYC).", "The learned potential PET-OMat, relaxation, and quasi-harmonic phonons in supercells (2-atom unit cell): 29 s on 4 vCPUs (AMD EPYC).", "Together these used 2.9 vCPU-minutes."]}}